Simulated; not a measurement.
{"formula": "Bi2Co2O7", "space_group": "Fd-3m", "property": "plasma frequency and Fermi velocity", "method": {"name": "r²SCAN+U (U = 2.3 eV on Co)", "program": "The DFT code and BoltzTraP2 26.3.1", "known_error": "In our tests on 28 metals, its plasma frequencies missed the measured ones by 13% in the median and were mostly too high, most of all in the magnets Fe and FeSn, at 1.7 and 2.6 times the measured."}, "notes": ["BoltzTraP2 interpolated the bands from 84 irreducible k-points. The sums over the Fermi surface are at 300 K, without spin–orbit coupling. The plasma frequency is Drude's, unscreened. All electrons are taken to have one mean free path λ, which isn't calculated. Correlations that make electrons heavier are left out.", "These figures depend on the U, and this method can leave a real Mott insulator metallic.", "These are the figures of the magnetic order that is given, and can change much with that order.", "The remaining notes are on the crystal's structure and ground state.", "r²SCAN+U can choose the wrong magnetic order, or give one to a crystal that really has none."], "caution": "Some of these results are doubtful; see the notes after them.", "values": {"plasma_frequency_eV": 0.45, "rms_fermi_velocity_1e5_m_per_s": 0.9, "resistivity_times_mean_free_path_1e-16_ohm_m2": 322, "spin_polarisation_of_current_percent": -87}, "structure": {"origin_choice": 2, "cell": {"a": 9.952}, "sites": [["Bi", "16c", 0, 0, 0], ["Co", "16d", 0.5, 0.5, 0.5], ["O", "8a", 0.125, 0.125, 0.125], ["O", "48f", 0.4239, 0.125, 0.125]], "relaxed_in": "r²SCAN+U (U = 2.3 eV on Co)", "starting_structure": "a guess, made by putting other elements into another crystal's structure, and relaxing or resizing it with learned potentials"}, "ground_state": {"method": "r²SCAN+U", "program": "dft", "energy_above_hull_meV_per_atom": 154, "magnetic_order": "ferromagnetic"}, "notes_on_the_results": {"notes": ["The mean plasma frequency is 0.12 eV for the majority spin and 0.44 eV for the minority spin, which add in squares. In these sums the two spins have 0.09 and 0.02 states per eV and atom, with root-mean-square velocities of 0.26 and 1.86 × 10⁵ m/s. With one relaxation time, the current's spin polarisation is 87%, in favour of the minority spin.", "In this method it has few carriers, whose number rests on a slight overlap of the bands, so these figures are only rough.", "The remaining notes are on the crystal's structure and ground state.", "The crystal comes out as a metal with its U, which suits insulators: a U favours moments, and an order of charges or orbitals that would open a gap can be missed."]}, "run_times": {"this_property": ["r²SCAN+U single point with band energies, 5 runs (22 atoms, 7×7×7 k-mesh, spin-polarised): from 11 s (bands at 20 k-points) to 77 s (bands at 320 k-points) on 16 vCPUs (AMD EPYC), summing to 3.0 min.", "BoltzTraP2, band interpolation and Boltzmann transport, 3 runs (22 atoms, 11 bands): from 6 s (20 irreducible k-points) to 7 s (45 irreducible k-points) on 4 vCPUs (AMD EPYC), summing to 19 s.", "Together these used 50 vCPU-minutes."]}}